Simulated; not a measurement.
{"series": "Guests making the same hops into vacancies of amorphous Ru₄₆W₂₈N₂₆, in which only the guest changes", "guest": "Hf", "host": "amorphous Ru₄₆W₂₈N₂₆", "what": "One Hf atom on a site of Ru or W, hopping into a vacancy of that site's element beside it. A real glass needn't diffuse by vacancies, which can close up, above all when it's warm.", "method": "Plane-wave PAW DFT in our DFT code, in neutral cells at the host's own lattice, with a Gaussian smearing of 0.1 eV and no vibrational terms. r²SCAN relaxed the atoms to about 0.025 eV/Å, and ran climbing-image elastic bands to 0.06, at the one k-point (¼, ¼, ¼) and without the program's default test that a top has only one unstable direction. Its energies are single points with a search for lower electronic states, on a shifted 2×2×2 mesh, with a smooth cutoff centred on 510 eV, and are extrapolated to no smearing. PBEsol and RPBE have the same structures, scaled to the host's volume in that functional, with no relaxation or search of their own, so a very low barrier can come out negative. They start from r²SCAN's state, or for a foreign guest from V to Ni afresh, with a moment on it.", "search": "The learned potential PET-MAD-S 1.6 tried 24 random vacancies, each with up to three of its nearest like atoms. 22 stayed open at both ends of a hop with a barrier, and each took its easiest such hop. r²SCAN ran 12 of them for the host's own atom, and these are among those that it confirmed. So they aren't a fair sample of all its sites, and probably favour that atom over a guest. A guest starts from that atom's band. The potential also relaxed three bowed paths for it, and r²SCAN ran the lowest that went another way, if that was about as low. Other neighbours' hops, and the vacancy's way back round the guest, weren't tried.", "definitions": "The substitution energy is that of exchanging a host atom for the guest, with both elements as reservoirs. It and the binding count from any lower state to which the host relaxed once its atom was put back (host_settled_by_eV). A vacancy's formation energy is against its own element too. The binding is positive where the guest makes the vacancy cheaper to form. The barrier is the path's top over its start. The activation over the host's own atom is the guest's barrier, less that atom's on the same hop and less the binding. An element's reference is its crystal, relaxed in each functional: hexagonal close-packed Hf; hexagonal close-packed Ru; body-centred cubic W. A rate is (kT/h) exp(−barrier/kT), with that prefactor assumed, for a guest that is already at the start. It ignores the hop back, and so is no rate of diffusion. Neighbours lie within 0.45 Å of the sum of the two covalent radii. Charges and volumes are Bader's, and are null where the program warned of unstable basins at or beside the guest, and for Be, whose charges proved erratic. Moments are Hirshfeld's, and in a host that is otherwise no magnet a small one on the cell alone may be an artefact. atoms_near lists those within 3.6 Å of the guest, by their x, y and z from it in Å. band is at the one k-point, and gives each image's distance of the guest from its start in Å, and its energy in eV. Of the other bands, an unfinished one was usually stopped as too high, so its top is no saddle, and one to no well ends under 0.05 eV below its top. band's_warnings are the program's own codes. estimated_change_at_a_relaxed_volume_eV comes from the pressures and the bulk modulus, and isn't included in any value.", "lab_check": "This sort of host hasn't been checked. In metallic glasses, changes between guests in the main method's mean activation over the host's own atom missed those in measured activation energies of diffusion by 105% of their size.", "known_errors": "Sites differ, and one guest's barriers in one host scatter by a median 60% of their mean. A missed path leaves a barrier too high. Twice as many bowed paths from another seed moved 48 barriers by a mean of 0.000 eV (0.0% of their mean size). Going from the one k-point to the mesh moved 1309 barriers of voids and vacancies by a mean of 0.05 eV (5% of their mean size), and a 3×3×3 mesh then moved 16 voids' barriers by a mean of 0.02 eV (1% of their mean size). VASP's r²SCAN, on the same structures, differed from 23 barriers by a mean of 0.005 eV (0.5% of their mean size). The test of a top's order left 13 voids' barriers unchanged, 12 of them in metallic glasses. Three more, in trial cells of nitrides, gave no comparison, as the repeat found a lower start. No larger cell was tried.", "the_host": {"cells": "3 periodic cells with no surface, chosen from four or five for a low energy and no strong Bragg peak, though so small a cell can be partly ordered or demixed. Learned potentials quenched them from the melt (NEP89, under 1 GPa, at about 9 and 30 K/ps; PET-MAD-S 1.6 at about 200 K/ps), with springs to keep hot anions from pairing. The learned PET-MAD-S 1.6 annealed each briefly and kept whichever of 400 or more local disturbances, swaps of unlike atoms among them, lowered it, and r²SCAN relaxed it to about zero stress. Such a glass can still settle further, and a deposited film can be more porous, less pure or crystalline.", "atoms_in_a_cell": {"N": 28, "Ru": 50, "W": 30}, "in_r²SCAN_without_spin": {"density_g_cm3": 13.04, "one_cell's_rough_bulk_modulus_GPa": 260, "states_at_the_Fermi_level_per_eV_and_atom": 0.58, "mean_Bader_charges_e": {"N": -1.32, "Ru": -0.07, "W": 1.34}}}, "over_the_hops": {"on_Ru_sites": {"substitution_energy_eV": {"count": 2, "mean": {"r²SCAN": -1.77, "PBEsol": -1.66, "RPBE": -1.6}, "r²SCAN's_range": [-2.35, -1.19], "r²SCAN's_standard_error": 0.58, "methods'_agreement_beyond_0.05_eV": {"on_each_member's_sign": {"agree": 2, "disagree": 0}, "on_each_pair's_order": {"agree": 1, "disagree": 0}}}, "binding_to_the_vacancy_eV": null, "barrier_eV": null, "activation_over_the_host's_own_atom_eV": null}, "on_W_sites": {"substitution_energy_eV": {"count": 2, "mean": {"r²SCAN": -2.03, "PBEsol": -1.83, "RPBE": -1.8}, "r²SCAN's_range": [-2.31], "r²SCAN's_standard_error": 0.28, "methods'_agreement_beyond_0.05_eV": {"on_each_member's_sign": {"agree": 2, "disagree": 0}, "on_each_pair's_order": {"agree": 1, "disagree": 0}}}, "binding_to_the_vacancy_eV": {"count": 2, "mean": {"r²SCAN": -0.11, "PBEsol": -0.18, "RPBE": -0.12}, "r²SCAN's_range": [-0.17, -0.04], "r²SCAN's_standard_error": 0.07, "methods'_agreement_beyond_0.05_eV": {"on_each_member's_sign": {"agree": 1, "disagree": 0, "too_close_to_tell": 1}, "on_each_pair's_order": {"agree": 1, "disagree": 0}}}, "barrier_eV": {"count": 2, "mean": {"r²SCAN": 0.82, "PBEsol": 0.81, "RPBE": 0.85}, "r²SCAN's_range": [0.58, 1.06], "r²SCAN's_standard_error": 0.24, "methods'_agreement_beyond_0.05_eV": {"on_each_member's_sign": {"agree": 2, "disagree": 0}, "on_each_pair's_order": {"agree": 1, "disagree": 0}}}, "activation_over_the_host's_own_atom_eV": {"count": 2, "mean": {"r²SCAN": -0.38, "PBEsol": -0.3, "RPBE": -0.34}, "r²SCAN's_range": [-0.55, -0.21], "r²SCAN's_standard_error": 0.17, "methods'_agreement_beyond_0.05_eV": {"on_each_member's_sign": {"agree": 2, "disagree": 0}, "on_each_pair's_order": {"agree": 1, "disagree": 0}}}}}, "hops": [{"hop": 1, "cell": 1, "between_sites_of": "W", "barrier_eV": {"r²SCAN": 0.58, "PBEsol": 0.51, "RPBE": 0.68}, "end_over_start_eV": {"r²SCAN": -0.49, "PBEsol": -0.48, "RPBE": -0.04}, "substitution_energy_eV": {"PBEsol": -1.55, "RPBE": -1.53}, "binding_to_the_vacancy_eV": {"r²SCAN": -0.04, "PBEsol": 0.05, "RPBE": -0.05}, "activation_over_the_host's_own_atom_eV": {"r²SCAN": -0.55, "PBEsol": -0.56, "RPBE": -0.51}, "barrier_of_the_host's_own_atom_eV": {"r²SCAN": 1.16, "PBEsol": 1.02, "RPBE": 1.23}, "vacancy's_formation_energy_with_no_guest_eV": {"PBEsol": 1.94, "RPBE": 1.07}, "log10_of_the_hop's_rate_per_s": {"100 °C": {"r²SCAN": 5.1, "PBEsol": 6.0, "RPBE": 3.7, "spread": 2.3}, "400 °C": {"r²SCAN": 8.8, "PBEsol": 9.3, "RPBE": 8.1, "spread": 1.2}}, "in_r²SCAN": {"with_no_vacancy": {"distance_from_the_site_Å": 0.3, "neighbours": {"N": {"count": 2, "shortest_Å": 2.06, "mean_Å": 2.11}, "Ru": {"count": 10, "shortest_Å": 2.75, "mean_Å": 3.03}, "W": {"count": 4, "shortest_Å": 2.91, "mean_Å": 3.38}}, "charge_e": 1.9, "volume_Å³": 12.1, "moment_μB": 0.0}, "at_the_start": {"neighbours": {"N": {"count": 2, "shortest_Å": 2.04, "mean_Å": 2.07}, "Ru": {"count": 7, "shortest_Å": 2.75, "mean_Å": 2.91}, "W": {"count": 3, "shortest_Å": 2.88, "mean_Å": 3.25}}, "charge_e": 1.9, "volume_Å³": 12.7, "moment_μB": 0.0}, "at_the_top": {"neighbours": {"N": {"count": 3, "shortest_Å": 2.01, "mean_Å": 2.27}, "Ru": {"count": 6, "shortest_Å": 2.77, "mean_Å": 3.06}, "W": {"count": 3, "shortest_Å": 2.89, "mean_Å": 2.99}}, "charge_e": 1.97, "volume_Å³": 12.8, "moment_μB": 0.0}, "moving_most_across_the_top": "the guest", "at_the_end": {"neighbours": {"N": {"count": 5, "shortest_Å": 2.06, "mean_Å": 2.19}, "Ru": {"count": 2, "shortest_Å": 2.95, "mean_Å": 3.05}, "W": {"count": 6, "shortest_Å": 2.98, "mean_Å": 3.26}}, "charge_e": 2.21, "volume_Å³": 12.2, "moment_μB": 0.0}, "jump_Å": 2.93, "neighbours_left_behind": 7, "other_atoms_that_moved_over_1_Å": [], "band": [[0.0, 0.0], [0.4, 0.21], [1.0, 0.66], [1.5, 0.42], [1.8, 0.28], [2.3, -0.04], [2.8, -0.39], [2.9, -0.42], [2.9, -0.43], [2.9, -0.5]], "moved_with_spin": false, "rise_in_the_cell's_pressure_from_start_to_top_GPa": -0.99, "estimated_change_at_a_relaxed_volume_eV": {"barrier": 0.0}}}, {"hop": 2, "cell": 1, "between_sites_of": "W", "barrier_eV": {"r²SCAN": 1.06, "PBEsol": 1.11, "RPBE": 1.01}, "end_over_start_eV": {"r²SCAN": -0.87, "PBEsol": -0.66, "RPBE": -0.66}, "substitution_energy_eV": {"r²SCAN": -2.31, "PBEsol": -2.11, "RPBE": -2.07}, "binding_to_the_vacancy_eV": {"r²SCAN": -0.17, "PBEsol": -0.41, "RPBE": -0.2}, "activation_over_the_host's_own_atom_eV": {"r²SCAN": -0.21, "PBEsol": -0.05, "RPBE": -0.18}, "barrier_of_the_host's_own_atom_eV": {"r²SCAN": 1.44, "RPBE": 1.39}, "log10_of_the_hop's_rate_per_s": {"100 °C": {"r²SCAN": -1.4, "PBEsol": -2.0, "RPBE": -0.8, "spread": 1.2}, "400 °C": {"r²SCAN": 5.2, "PBEsol": 4.9, "RPBE": 5.6, "spread": 0.7}}, "in_r²SCAN": {"with_no_vacancy": {"distance_from_the_site_Å": 0.1, "neighbours": {"N": {"count": 3, "shortest_Å": 2.13, "mean_Å": 2.19}, "Ru": {"count": 9, "shortest_Å": 2.73, "mean_Å": 3.02}, "W": {"count": 5, "shortest_Å": 2.98, "mean_Å": 3.16}}, "charge_e": 1.96, "volume_Å³": 11.1, "moment_μB": 0.0}, "at_the_start": {"neighbours": {"N": {"count": 3, "shortest_Å": 2.02, "mean_Å": 2.1}, "Ru": {"count": 8, "shortest_Å": 2.79, "mean_Å": 3.05}, "W": {"count": 3, "shortest_Å": 3.08, "mean_Å": 3.13}}, "charge_e": 2.09, "volume_Å³": 11.5, "moment_μB": 0.0}, "at_the_top": {"neighbours": {"N": {"count": 4, "shortest_Å": 1.97, "mean_Å": 2.23}, "Ru": {"count": 6, "shortest_Å": 2.91, "mean_Å": 3.12}, "W": {"count": 3, "shortest_Å": 3.23, "mean_Å": 3.27}}, "charge_e": 2.15, "volume_Å³": 12.8, "moment_μB": 0.0}, "moving_most_across_the_top": "the guest", "at_the_end": {"neighbours": {"N": {"count": 4, "shortest_Å": 2.04, "mean_Å": 2.11}, "Ru": {"count": 7, "shortest_Å": 2.78, "mean_Å": 3.21}, "W": {"count": 5, "shortest_Å": 3.08, "mean_Å": 3.5}}, "charge_e": 2.26, "volume_Å³": 11.4, "moment_μB": 0.0}, "jump_Å": 2.22, "neighbours_left_behind": 6, "other_atoms_that_moved_over_1_Å": [], "band": [[0.0, 0.0], [0.1, 0.08], [0.4, 0.4], [0.7, 0.85], [1.0, 1.06], [1.4, 0.83], [1.6, 0.49], [1.8, -0.07], [2.0, -0.59], [2.2, -0.82], [2.2, -0.87]], "moved_with_spin": false, "rise_in_the_cell's_pressure_from_start_to_top_GPa": 0.73, "estimated_change_at_a_relaxed_volume_eV": {"barrier": -0.02}}}, {"hop": 3, "cell": 2, "between_sites_of": "Ru", "no_barrier": "The guest hardly rests at its start, as its path rises by under 0.05 eV, on the band or in the single points.", "no_binding": "The pair falls from its start with hardly any barrier, so that is no resting place.", "substitution_energy_eV": {"r²SCAN": -1.19, "PBEsol": -1.04, "RPBE": -1.08}, "barrier_of_the_host's_own_atom_eV": {"r²SCAN": 1.18, "PBEsol": 1.12, "RPBE": 1.26}, "vacancy's_formation_energy_with_no_guest_eV": {"r²SCAN": 0.17, "PBEsol": 0.48, "RPBE": 0.08}, "in_r²SCAN": {"with_no_vacancy": {"distance_from_the_site_Å": 0.3, "neighbours": {"N": {"count": 1, "shortest_Å": 2.07, "mean_Å": 2.07}, "Ru": {"count": 10, "shortest_Å": 2.6, "mean_Å": 2.99}, "W": {"count": 4, "shortest_Å": 2.87, "mean_Å": 3.11}}, "charge_e": 1.71, "volume_Å³": 11.9, "moment_μB": 0.0}, "at_the_start": {"neighbours": {"N": {"count": 1, "shortest_Å": 2.02, "mean_Å": 2.02}, "Ru": {"count": 8, "shortest_Å": 2.62, "mean_Å": 2.96}, "W": {"count": 5, "shortest_Å": 2.88, "mean_Å": 3.23}}, "charge_e": 1.77, "volume_Å³": 13.1, "moment_μB": 0.0}}}, {"hop": 4, "cell": 3, "between_sites_of": "Ru", "no_barrier": "The guest hardly rests at its start, as its path rises by under 0.05 eV, on the band or in the single points.", "no_binding": "The pair falls from its start with hardly any barrier, so that is no resting place.", "doubts": ["Some of these results are doubtful; see the notes after them."], "substitution_energy_eV": {"r²SCAN": -2.35, "PBEsol": -2.28, "RPBE": -2.13}, "barrier_of_the_host's_own_atom_eV": {"r²SCAN": 0.61, "PBEsol": 0.64, "RPBE": 0.46}, "host_settled_by_eV": {"r²SCAN": 0.34}, "in_r²SCAN": {"with_no_vacancy": {"distance_from_the_site_Å": 0.3, "neighbours": {"N": {"count": 2, "shortest_Å": 2.11, "mean_Å": 2.19}, "Ru": {"count": 6, "shortest_Å": 2.63, "mean_Å": 2.84}, "W": {"count": 5, "shortest_Å": 2.85, "mean_Å": 3.06}}, "charge_e": 1.76, "volume_Å³": 11.8, "moment_μB": 0.0}, "at_the_start": {"neighbours": {"N": {"count": 2, "shortest_Å": 2.11, "mean_Å": 2.16}, "Ru": {"count": 6, "shortest_Å": 2.57, "mean_Å": 3.0}, "W": {"count": 5, "shortest_Å": 2.8, "mean_Å": 3.08}}, "charge_e": 1.76, "volume_Å³": 12.5, "moment_μB": 0.0}}, "notes_on_the_results": {"doubts": ["The host settled by 0.3 eV around this guest, so its cell is no longer quite the one that other guests met."]}}], "run_times": ["r²SCAN relaxations and elastic bands in our DFT code, for a hop into a vacancy, 3 runs (107 atoms): 35 to 79 s each on one H200.", "searches for lower electronic states, and single points in r²SCAN, PBEsol and RPBE, in our DFT code, 6 runs (107 to 108 atoms): 39 to 167 s each on one H200.", "a search for paths on the learned potential PET-MAD-S 1.6, 4 runs (107 atoms): 495 to 711 s each on 4 vCPUs (AMD EPYC).", "r²SCAN relaxations and elastic bands in our DFT code, for a hop into a vacancy, 5 runs (107 atoms): 38 to 59 s each on one H100.", "searches for lower electronic states, and single points in r²SCAN, PBEsol and RPBE, in our DFT code, 10 runs (107 to 108 atoms): 38 to 144 s each on one H100.", "r²SCAN relaxations in our DFT code, of a guest on the host's site, 4 runs (108 atoms): 192 to 374 s each on 8 vCPUs (AMD EPYC 9755, Intel Xeon 6975P-C).", "r²SCAN relaxation of an element's crystal in our DFT code, 3 runs (1 to 2 atoms): 9 to 15 s each on 8 vCPUs (AMD EPYC).", "PBEsol relaxation of an element's crystal in our DFT code, 3 runs (1 to 2 atoms): 7 to 10 s each on 8 vCPUs (AMD EPYC).", "RPBE relaxation of an element's crystal in our DFT code, 3 runs (1 to 2 atoms): 8 to 11 s each on 8 vCPUs (AMD EPYC)."]}